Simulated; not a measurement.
{"formula": "WS2", "space_group": "R3m", "property": "point defect", "of": {"defect": "S vacancy", "site": ["S", "3a", 0, 0, 0.4168]}, "method": {"name": "r²SCAN+rVV10 supercell at one k-point, searched from several starting structures in PBEsol, corrected for its size, and set against HSE06's band edges", "program": "VASP 6.6.1, with our DFT code for the band edges and the permittivity, and pydefect 0.10.1 for the correction", "known_error": "Seven anion vacancies' levels were 0.6 eV from measured ones on average; formation energies were 0.5 eV off for Schottky and Frenkel pairs, nearly all in halides, and a like calculation of neutral oxygen vacancies was 0.8 eV off."}, "notes": ["Charges from +2 to −2 were calculated, in a supercell of 48 atoms whose images lie 9.6 Å apart. There, at one mean-value k-point, away from Γ, VASP relaxed eleven defect structures with PBEsol, and then, with r²SCAN+rVV10, the best at each charge that the defect held. A relaxation stops, often at its first step in the second functional, once it is predicted to gain under 4 meV more in the first or 8 meV in the second, and that gain is counted. One that runs out of steps may have up to 50 meV left. The size correction (after Kumagai and Oba) uses a static permittivity of 5.5 to 13.4 by axis. Of two sites it is on the one that is lowest at a charge of +2, by 0.01 eV in PBEsol. Its other charges were started only there, and on another site its levels may differ.", "The remaining notes are on the crystal's structure and ground state.", "The gap in r²SCAN+rVV10 is typically 20 to 30% too narrow, by our tests.", "With spin–orbit coupling a gap in r²SCAN+rVV10 is usually too narrow, so it needn't be nearer the real one than the gap without."], "values": {"host_band_gap_eV": 1.61, "stable_charges": [0, -1], "transition_levels": [{"charges": "0/-1", "above_valence_band_eV": 1.06, "below_conduction_band_eV": 0.55}], "formation_energy_with_fermi_level_at_valence_band_top_eV": {"0": 1.86, "-1": 2.92, "-2": 4.54}, "formation_energy_with_fermi_level_in_mid_gap_eV": 1.86, "growth_for_these_energies": {"favours_the_defect": "most", "chemical_potentials_from_elements_at_0_K_eV": {"S": -1.37}, "in_equilibrium_with": ["elemental W"]}, "opposite_growth": {"chemical_potentials_from_elements_at_0_K_eV": {"S": 0.0}, "in_equilibrium_with": ["elemental S"], "adds_to_formation_energy_eV": 1.37}, "unpaired_electrons": {"0": 0, "-1": 1}, "capture_of_a_carrier": {"charge_before": -1, "captures": "hole", "zero_phonon_line_eV": 1.06, "relaxation_energy_eV": 0.1, "mean_phonon_energy_meV": 21, "huang_rhys_factor": 4.5, "classical_barrier_to_nonradiative_capture_eV": 2.45, "emission_peak_if_radiative_eV": 0.96, "emission_width_at_300_K_eV": 0.17}}, "structure": {"cell": {"a": 3.172, "c": 18.714}, "sites": [["W", "3a", 0, 0, 0], ["S", "3a", 0, 0, 0.2499], ["S", "3a", 0, 0, 0.4168]], "relaxed_in": "r²SCAN+rVV10", "starting_structure": "a measured one from the Crystallography Open Database"}, "ground_state": {"method": "r²SCAN+rVV10", "program": "our DFT code", "energy_above_hull_meV_per_atom": 0, "magnetic_order": "none"}, "notes_on_the_results": {"notes": ["Aligned by the mean electrostatic potential, HSE06's valence-band top lies 0.23 eV below r²SCAN+rVV10's, and its conduction-band bottom 0.20 eV above r²SCAN+rVV10's, whose gap is 1.18 eV with the supercell's settings. These values leave out spin–orbit coupling, which narrows the ground state's gap by 0.13 eV. Unless it is said below, a deep level stays put while those edges move, so its depth changes by that edge's shift.", "At a charge of 0, its 3 nearest W (at first 2.41 Å away) move by under 0.05 Å on average. At a charge of −1, with one unpaired electron and 47% of the atoms' spin on one W, its 3 nearest W (at first 2.41 Å away) move by under 0.05 Å on average.", "At a charge of −1 the defect can capture a hole from the valence-band top, which frees 1.06 eV. The atoms then move, by 1.7 amu^½ Å in mass-weighted distance, and give 0.10 eV to phonons, so the emission peaks at 0.96 eV. By the forces that set off that motion, the phonons' mean energy is 21 meV, and so the Huang–Rhys factor is 4.5. That makes the band 0.11 eV wide at half its height in the cold, and 0.17 eV at 300 K. The two states' parabolas cross 2.4 eV up, which is the classical barrier to capture without light. Any error in HSE06's gap passes into these energies. Stiff modes rule the phonons' mean energy, so the Huang–Rhys factor is a lower bound. In our tests in GaN, this method's emission peaks were 0.15 to 0.9 eV too low."]}, "run_times": {"this_property": ["Our DFT code, r²SCAN single point, 2 runs (3 atoms): 2 s (196 k-points) and 3 s (722 k-points) on 4 vCPUs (AMD EPYC).", "Our DFT code, r²SCAN single point with band energies, 3 runs (3 atoms): from 3 s (196 k-points, bands at 37 k-points) to 4 s (196 k-points, bands at 151 k-points) on 4 vCPUs (AMD EPYC), summing to 10 s.", "Our DFT code, HSE06 single point with band energies (3 atoms, 432 k-points, bands at 2 k-points): 15 s on 16 vCPUs (AMD EPYC).", "Our DFT code, r²SCAN DFPT Γ-point phonons, permittivity and Born charges with their ground state (3 atoms, 338 k-points, further k-points of its own for the field's response): 11 s on 4 vCPUs (AMD EPYC).", "pydefect, finite-size charge corrections, 12 runs: 2 to 3 s each on 4 vCPUs (AMD EPYC), summing to 26 s.", "Its runs, timed or not, include those on the perfect crystal, and any on an element, but not those behind its hull of competing phases."]}}